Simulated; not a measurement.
{"formula": "La4Bi2SbP", "space_group": "P2/m", "property": "Mössbauer parameters", "of": {"nucleus": "121Sb"}, "method": {"name": "r²SCAN+rVV10", "program": "dft", "known_error": "In our tests its isomer shifts missed 16 measured ones by 0.5 mm/s on average, and its quadrupole couplings missed 83 measured ones of various elements, three of them Sb's, by 10% in the median."}, "notes": ["The parameters are for atoms at rest. Velocities are for the γ ray of 37.13 keV. The coupling is eQVzz, for the ground level's tabulated quadrupole moment Q of −543 mb (Stone, IAEA, INDC(NDS)-0833, 2021).", "The isomer shift is against InSb, from the density at the nucleus by a straight line that is fitted to the measured shifts of 16 sites. In our tests that line put InSb itself at +0.47 mm/s, and not at zero. How well it ranks similar crystals hasn't been tested.", "Spin–orbit coupling is left out, which can move the gradients at and beside Bi and Sb. In our tests it moved some heavy elements' by next to nothing, and Bi's in Bi₂Se₃ by over half."], "structure": {"cell": {"a": 7.909, "b": 4.552, "c": 7.927, "beta": 109.32}, "sites": [["La", "2m", 0.2561, 0, 0.7385], ["La", "2n", 0.2651, 0.5, 0.2677], ["Bi", "1a", 0, 0, 0], ["Bi", "1e", 0.5, 0.5, 0], ["Sb", "1f", 0, 0.5, 0.5], ["P", "1g", 0.5, 0, 0.5]], "relaxed_in": "r²SCAN+rVV10", "starting_structure": "a calculated one from the Alexandria database"}, "values": {"sites": {"Sb": {"isomer_shift_mm_per_s": 1.04, "quadrupole_coupling_mm_per_s": 0.44, "Vzz_1e21_V_per_m2": -0.99, "asymmetry": 0.67, "Vzz_axis": "along c"}}}, "ground_state": {"method": "r²SCAN+rVV10", "program": "dft", "energy_above_hull_meV_per_atom": 41, "magnetic_order": "none"}, "notes_on_the_results": {"notes": ["By Löwdin's projections, Sb's valence shell holds 1.53 s and 3.90 p electrons, of which the p orbital along the axis of Vzz holds 1.31 electrons, and the two across it 1.30 each on average. These counts move charge from anions to cations, so they compare only between sites with like neighbours, and to about 0.03 electron. In our tests an imbalance of under 0.2 electron followed the gradient poorly. In a few test crystals an s electron was worth about −19 mm/s of shift, and a p electron +1.", "The remaining notes are on the crystal's structure and ground state.", "Spin–orbit coupling takes the ground state's density of states at the Fermi level from 0.09 to 0.14 per eV per atom."]}, "run_times": {"this_property": ["r²SCAN+rVV10 single point with electric field gradients, 2 runs (8 atoms): 22 s (686 k-points) and 37 s (1,458 k-points) on 16 vCPUs (AMD EPYC).", "r²SCAN+rVV10 single point (8 atoms, 336 k-points): 16 s on 16 vCPUs (AMD EPYC).", "Together these used 20 vCPU-minutes."]}}